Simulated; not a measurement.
{"formula": "ScCoRh2Ga4", "space_group": "R-3m", "property": "magnetic moments under pressure", "method": {"name": "r²SCAN, from cells of slightly less and more volume with the shape and atoms relaxed, at 0 K", "program": "dft", "known_error": "In our tests of r²SCAN on three strongly magnetic metals, the net moment's fall with pressure was within 12% of the measured one in two of them, but three times too small in YFe₂, and in 29 crystals whose d ln m/d ln V was 1 or more, another meta-GGA found no magnetic order in half, and typically differed by a factor of two in the rest."}, "notes": ["The remaining notes are on the crystal's structure and ground state.", "r²SCAN puts the magnetic metals Cr, Fe and Co too low in energy beside many of their compounds, so one that has been made can seem unstable, most of all where that element is among its competing phases.", "A non-collinear magnetic order, of which none was calculated, may be lower.", "r²SCAN can give a metal moments that are too large, or that the real one lacks, and can choose the wrong order."], "caution": "The crystal's structure or ground state is in some doubt; see the notes after the results.", "structure": {"cell": {"a": 4.135, "c": 24.142}, "sites": [["Sc", "3a", 0, 0, 0], ["Co", "3b", 0, 0, 0.5], ["Rh", "6c", 0, 0, 0.2396], ["Ga", "6c", 0, 0, 0.1326], ["Ga", "6c", 0, 0, 0.3956]], "relaxed_in": "r²SCAN", "starting_structure": "a calculated one from the Alexandria database"}, "values": {"log_moment_slope_with_log_volume": 2.38, "hydrostatic_bulk_modulus_GPa": 115}, "ground_state": {"method": "r²SCAN", "program": "dft", "energy_above_hull_meV_per_atom": 100, "magnetic_order": "antiferromagnetic"}, "notes_on_the_results": {"notes": ["With 2% less and more volume (steps of 0.02 in ln V), and the shape and atoms relaxed, in the same magnetic order, the pressure changes by +2.39 and −2.21 GPa, which is a bulk modulus of 115 GPa. Each 1% of volume changes a by 0.16% and c by 0.69%.", "The integral of the spin density's size, which is 0.20 μB per atom, changes by −4.80% when squeezed and by +4.70% when stretched, so d ln m/d ln V is 2.38.", "The remaining notes are on the crystal's structure and ground state.", "In its magnetic order, a distortion strains the crystal by up to 0.2%, which is averaged out in the structure that is given."]}, "run_times": {"this_property": ["r²SCAN relaxation in a fixed cell, 9 runs (16 atoms, 360 k-points, spin-polarised): from 50 s to 83 s (both of those: 3 steps) on 16 vCPUs (Intel Xeon), summing to 9.9 min."]}}